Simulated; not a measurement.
{"formula": "Gd3MnGaS7", "space_group": "P6_3", "property": "lattice thermal conductivity", "of": {"temperature_K": 600}, "method": {"name": "the phonons' Boltzmann equation with three-phonon, four-phonon and isotope scattering but none by spins, and wave-like tunnelling between branches, on forces from r²SCAN", "program": "The DFT code, phono3py 4.13 and FourPhonon 1.3, with our own scripts for the force constants", "known_error": "In our test of r²SCAN near 300 K on 7 crystals with such strongly damped phonons, it was typically a factor of 1.4 from the measured value, and mostly too low. None of those was a metal or a magnet, or held hydrogen."}, "notes": ["The crystal is taken as perfectly ordered, and any mixing of its elements on one kind of site, as in a solid solution, would usually lower the conductivity, and greatly if their masses differ widely.", "The conductivity is a mean over directions, for the perfect lattice as it is at 0 K, whether or not that survives to this temperature.", "The force constants were fitted to the forces in 30 randomly displaced supercells, with Born charges found by perturbation theory with PBEsol+U, on the crystal as relaxed in that, with a U of 3.9 eV on Mn.", "The strongest bonds set the cubic forces' share, which says little of a loosely held atom.", "The carriers' medians are weighted by the heat that each mode carries, and that of the free path needn't be the product of the other two. These medians follow whichever modes still carry the heat, so more scattering can raise them.", "Branches are counted from the lowest at each wavevector.", "The phonons' mesh has 225 wavevectors, and a listed mode's share of the heat is that of all its equivalent wavevectors together. The modes nearest Γ also stand for the longer waves that the mesh misses, so their shares, and those of the lowest frequencies, depend on the mesh.", "Tunnelling between branches is in the conductivity, and is left out of the shares of the heat and of the medians.", "An element's sites are numbered in the order in which the structure lists them.", "The heat capacity and the diffusivity too are the vibrations' alone.", "Wavevectors q are in the reciprocal axes of the conventional cell.", "The remaining notes are on the crystal's structure and ground state.", "r²SCAN can choose the wrong magnetic order, or give one to a crystal that really has none."], "caution": "Some of these results are doubtful; see the notes after them.", "structure": {"cell": {"a": 9.771, "c": 6.157}, "sites": [["Gd", "6c", 0.1519, 0.3787, 0], ["Mn", "2a", 0, 0, 0.3163], ["Ga", "2b", "1/3", "2/3", 0.4237], ["S", "2b", "1/3", "2/3", 0.7886], ["S", "6c", 0.0917, 0.5718, 0.2677], ["S", "6c", 0.1022, 0.2407, 0.5816]], "relaxed_in": "r²SCAN", "starting_structure": "a calculated one from the Materials Project"}, "values": {"conductivity_W_per_m_K": 0.97, "conductivity_by_axis_W_per_m_K": {"a": 0.84, "b": 0.84, "c": 1.2}, "isotopically_pure_conductivity_W_per_m_K": 0.98, "conductivity_in_100_nm_grains_W_per_m_K": 0.81, "conductivity_by_axis_within_one_100_nm_grain_W_per_m_K": {"a": 0.71, "b": 0.71, "c": 1.0}, "frequency_below_which_heat_is_carried_in_100_nm_grains_cm-1": {"50%": 37, "90%": 90}, "percent_of_heat_by_the_lowest_three_branches_in_100_nm_grains": 77, "lattice_thermal_diffusivity_mm2_per_s": 0.51, "isochoric_heat_capacity_MJ_per_m3_K": 1.91, "heat_carriers": {"median_free_path_nm": 20, "median_speed_km_per_s": 2.2, "median_lifetime_ps": 7.8, "percent_of_heat_capacity_that_carries_half_the_heat": 0.38}, "frequency_below_which_heat_is_carried_cm-1": {"50%": 34, "90%": 76}, "percent_of_heat_by_frequency_cm-1": {"0 to 40": 64, "40 to 60": 21, "60 to 80": 7, "80 to 100": 2, "100 to 120": 2, "120 to 140": 1, "over 140": 5}, "percent_of_heat_by_branch": {"1": 31, "2": 26, "3": 24, "4": 3, "5": 1, "6": 1, "7 to 72": 13}, "modes_that_carry_the_most_heat": [{"branch": 3, "at": "q = (0, 0, 1/9)", "equivalent_wavevectors": 2, "frequency_cm-1": 26, "speed_km_per_s": 4.3, "lifetime_ps": 30, "percent_of_heat": 8.3}, {"branch": 1, "at": "q = (1/5, 0, 1/9)", "equivalent_wavevectors": 12, "frequency_cm-1": 23, "speed_km_per_s": 2.2, "lifetime_ps": 17, "percent_of_heat": 7.7}, {"branch": 3, "at": "q = (1/5, 0, 1/9)", "equivalent_wavevectors": 12, "frequency_cm-1": 43, "speed_km_per_s": 3.5, "lifetime_ps": 6.2, "percent_of_heat": 7.2}, {"branch": 3, "at": "q = (1/5, 0, 0)", "equivalent_wavevectors": 6, "frequency_cm-1": 34, "speed_km_per_s": 3.7, "lifetime_ps": 8.7, "percent_of_heat": 6.8}, {"branch": 2, "at": "q = (1/5, 0, 0)", "equivalent_wavevectors": 6, "frequency_cm-1": 22, "speed_km_per_s": 2.6, "lifetime_ps": 15, "percent_of_heat": 6.1}, {"branch": 2, "at": "q = (1/5, 0, 1/9)", "equivalent_wavevectors": 12, "frequency_cm-1": 26, "speed_km_per_s": 2.4, "lifetime_ps": 11, "percent_of_heat": 6.1}, {"branch": 1, "at": "q = (1/5, 0, 0)", "equivalent_wavevectors": 6, "frequency_cm-1": 21, "speed_km_per_s": 2.5, "lifetime_ps": 16, "percent_of_heat": 5.6}, {"branch": 1, "at": "q = (1/5, 0, 2/9)", "equivalent_wavevectors": 12, "frequency_cm-1": 34, "speed_km_per_s": 2.3, "lifetime_ps": 8.8, "percent_of_heat": 3.4}], "heat_capacity_weighted_anharmonic_linewidth_percent_of_frequency": 5.3, "cubic_forces_at_classical_thermal_displacements_percent_of_harmonic": 25, "four_phonon_percent_of_heat_carrying_phonons_scattering": 9, "tunnelling_percent_of_conductivity": 26}, "ground_state": {"method": "r²SCAN", "program": "dft", "energy_above_hull_meV_per_atom": 1, "magnetic_order": "antiferromagnetic"}, "notes_on_the_results": {"notes": ["The forces are those of the antiferromagnetic state that was calculated, at 0 K. Its spins then have less symmetry than the crystal, so the fit averages the force constants over their domains, and misses the harmonic forces by 0.5%. Heat that the spins carry is left out, and so is their scattering of phonons. That scattering would lower the lattice's part, above all where the spins are disordered. In our test at 300 K, MnF₂, MnO and MnTe, and NiO and Fe₂O₃ with a U, came out at 0.7 to 1.4 times their measured conductivities, but Cr₂O₃ at 3.4 times.", "The conductivity would be 7% higher without four-phonon scattering, and unchanged in the relaxation-time approximation.", "Our own correction for the longest sound waves, which phono3py's mesh samples poorly, gives 15% of the conductivity.", "The grains' walls are taken to scatter every phonon. The conductivity in grains includes 0.25 W/(m K) of tunnelling, which was calculated again with the walls' scattering added to the modes' widths. The values by axis within one grain include tunnelling.", "Tunnelling isn't calculated again for the mean values without four-phonon scattering and with one isotope of each element, but is held at 0.25 W/(m K).", "By the fitted force constants, the lowest optical mode at Γ is 48 cm⁻¹, moving the atoms mostly perpendicular to c, with 88% of its kinetic energy on Gd and 11% on S; and the lowest mode of the waves that double the cell, at M, is 42 cm⁻¹, moving the atoms mostly perpendicular to c, with 74% of its kinetic energy on Gd and 18% on S (11% on S2). A mode can be low because its atoms are heavy, so these shares needn't show which atom is held most loosely.", "At 600 K its phonons are strongly damped. Heat then also shifts their frequencies, which is left out, and can change the value by a third or more.", "A separate calculation of its harmonic spectrum, by frozen waves, found no imaginary mode at its own wavevectors.", "The remaining notes are on the crystal's structure and ground state.", "Without a U, the gap in r²SCAN of a compound with moments on an open d shell can be several times too narrow."]}, "run_times": {"this_property": ["Drawing of randomly displaced supercells: 3 s on 4 vCPUs (AMD EPYC).", "r²SCAN single point, 32 runs (spin-polarised): from 67 s (144 atoms, 2 k-points) to 4.4 min (240 atoms, 2 k-points) on 16 vCPUs, summing to 76 min.", "r²SCAN single point, 2 runs (240 atoms, 2×2×2 k-mesh, spin-polarised): 8.8 to 13 min each on 32 vCPUs (Intel Xeon).", "PBEsol+U single point, 2 runs (48 atoms, spin-polarised): 21 s (12 k-points) and 74 s (48 k-points) on 16 vCPUs (AMD EPYC).", "PBEsol+U relaxation (48 atoms, 12 k-points, spin-polarised, 7 steps): 47 s on 16 vCPUs (AMD EPYC).", "PBEsol+U single point with band energies, 3 runs (48 atoms, 48 k-points, spin-polarised): from 67 s (bands at 9 k-points) to 2.6 min (bands at 46 k-points) on 16 vCPUs (AMD EPYC), summing to 6.2 min.", "PBEsol+U DFPT permittivity and Born charges with their ground state (48 atoms, 30 k-points, further k-points of its own for the field's response, spin-polarised): 6.4 min on 16 vCPUs (AMD EPYC).", "phono3py and FourPhonon, phonon Boltzmann transport with three-phonon scattering and randomly sampled four-phonon processes, after a fit of force constants to given forces (24 atoms, 225 three-phonon q-points): 3.1 min on 16 vCPUs (AMD EPYC).", "Together these used 36 vCPU-hours."]}}